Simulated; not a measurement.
{"formula": "DyPdSb", "space_group": "P6_3mc", "property": "electric field gradients and quadrupole couplings", "method": {"name": "r²SCAN", "program": "our DFT code", "known_error": "In our tests on 74 crystals, 83 quadrupole couplings of various elements lay typically 10% from the measured ones, and within 25% four times in five, though small ones can be far off."}, "notes": ["The gradients are for atoms at rest. Vzz is the tensor's principal value of largest size. A coupling is the size of eQVzz/h, for the isotope's tabulated quadrupole moment Q (Stone, IAEA, INDC(NDS)-0833, 2021).", "Spin–orbit coupling is left out, which can move the gradients at and beside Sb. In our tests it moved some heavy elements' by next to nothing, and Bi's in Bi₂Se₃ by over half.", "The gradient at Pd is what is left of large parts that cancel. In our repeats of gradients over 0.3 × 10²¹ V/m² that passed our other checks, our DFT code's and VASP's sizes differed by over a quarter at 3 of 36 sites of Pd and 12 of 55 of Pt.", "In our tests on five metals of lanthanides with 4f in the core, each relaxed in both codes, our DFT code's and VASP's gradients at atoms other than the lanthanide and Pt differed by up to a quarter, and small ones and their asymmetries by more.", "Any hyperfine field from the 4f moments of Dy is left out.", "The remaining notes are on the crystal's structure and ground state.", "A real form can lie above another if it is made at high pressure or temperature. DFT can also misrank two forms, as r²SCAN puts rutile above anatase, and hcp Co above bcc.", "Dy is calculated as trivalent, with its 4f electrons held in the core, so their moment and levels are left out. Its PAW file is pslibrary's, regenerated with an added f projector that was set by agreement with VASP.", "The ground state's values with spin–orbit coupling are our DFT code's without it, plus the changes that VASP finds in r²SCAN, since our DFT code can't add it with our PAW files that hold 4f electrons in the core."], "caution": "Some of these results are doubtful; see the notes after them.", "structure": {"cell": {"a": 4.565, "c": 7.428}, "sites": [["Dy", "2a", 0, 0, 0], ["Pd", "2b", "1/3", "2/3", 0.162], ["Sb", "2b", "1/3", "2/3", 0.7724]], "relaxed_in": "r²SCAN", "starting_structure": "a calculated one from the Materials Project"}, "values": {"sites": {"Dy": {"Vzz_1e21_V_per_m2": null}, "Pd": {"Vzz_1e21_V_per_m2": -0.97, "asymmetry": 0.0, "isotope": "105Pd", "quadrupole_coupling_size_MHz": 15.5, "highest_NQR_line_MHz": 4.66}, "Sb": {"Vzz_1e21_V_per_m2": 6.76, "asymmetry": 0.0, "Vzz_axis": "along c (towards a neighbouring Pd)", "isotope": "121Sb", "quadrupole_coupling_size_MHz": 88.8, "highest_NQR_line_MHz": 26.6}}}, "ground_state": {"method": "r²SCAN", "program": "our DFT code", "energy_above_hull_meV_per_atom": 62, "magnetic_order_without_4f_moments": "none"}, "notes_on_the_results": {"notes": ["In 10²¹ V/m², Vzz comes out as +3.26 (asymmetry 0.00) at Dy. That isn't given as a value, since the 4f electrons are frozen as a round shell, which leaves out their own gradient.", "By Löwdin's projections, Sb's p orbital along the axis of Vzz holds 1.22 electrons, and the two across it 1.29 each on average. These counts move charge from anions to cations, so they compare only between sites with like neighbours, and to about 0.03 electron. In our tests an imbalance of under 0.2 electron followed the gradient poorly.", "At Pd, a coarser mesh of k-points may change the gradient by up to a quarter, or by 0.04 × 10²¹ V/m² where it is small.", "The remaining notes are on the crystal's structure and ground state.", "The crystal lies 62 meV per atom above another structure of this formula, one from the Materials Project in space group F-43m."]}, "run_times": {"this_property": ["Our DFT code, r²SCAN single point with electric field gradients, 2 runs (6 atoms): 26 s (1,764 k-points) and 42 s (3,564 k-points) on 4 vCPUs (AMD EPYC).", "Our DFT code, r²SCAN single point (6 atoms, 847 k-points): 20 s on 4 vCPUs (AMD EPYC).", "Together these used 5.9 vCPU-minutes."]}}